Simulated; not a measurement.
{"material": "ZrO2 with Ga on 6.25% of the cation sites and compensating vacancies on 1.56% of the O sites, as a (001) film at +3% biaxial strain", "series": ["Fluorite oxides with 2 Ga on cation sites and 1 anion vacancy, in a cell of 32 formula units, as a (001) film at +3% strain: the host changes", "ZrO2 with 2 X on cation sites and 1 anion vacancy, in a cell of 32 formula units, as a (001) film at +3% strain: the element X changes", "ZrO2 with 2 Ga on cation sites and 1 anion vacancy, in a cell of 32 formula units, as a (001) film: the strain changes"], "method": "Plane-wave PAW DFT in our DFT code, with static nuclei, in a neutral periodic cell of 32 formula units, Zr30Ga2O63. Structures were searched with the learned potential PET-MAD, which also proposed the steps, and relaxed on r²SCAN+rVV10's forces at the k-point (¼, ¼, ¼). Values in r²SCAN, PBEsol and LDA are each relaxed again in that functional, on its own lattice, and HSE06's are single points on the r²SCAN+rVV10 structures. Energies, gaps and charges are taken on four k-points that include Γ, after a search for lower electronic states, which also tries spin in the main method, and in the others if the gap is narrow. A gap is between the last filled and the first empty level there, a defect's included. The smooth cutoff is centred at 570 eV, or 510 eV in HSE06. The film is a bulk cell with no surfaces, whose plane is held at this strain from the same composition's stress-free polar phase (positive is tensile). It can stretch and shear out of that plane. The polar phase's long axis is a, its polar and spacer layers alternate along b, and its polar axis is c. Space groups are those of the pure oxides. Each phase was tested for a plateau by relaxing its atoms further, towards 0.001 eV/Å, and then its cell if they moved, and any fall of over 0.5 meV per formula unit was kept. The cations are in one fixed quasi-random arrangement. Coordinations are Hoppe's effective ones, with their weighted bond lengths. PET-MAD tried each compensating vacancy or guest anion on each site in turn, separately in each stress-free phase. The search for the tetragonal phase leans against forms in which Hf and Zr lose their eighth bond, and of two searches for a sevenfold phase, one that keeps it whole is preferred to one that half collapses. Each rival phase is clamped to the same plane, in the lowest of the orientations that fit it best. The polar phase has the film's named orientation, and is listed again in its own lowest one, which is the fair match for its rivals. Lattices are in the first one's axes. The orientations that are tried follow the pure phase's shape and symmetry, so with dopants or vacancies an untried one can lie lower. The other methods keep the main one's orientations, which needn't be their lowest, as the functionals differ in how far they favour a denser one. A phase that wasn't found may last in an orientation that fits less well. Two cells' levels are lined up by the mean electrostatic potential at their O atoms. There is no vibrational, surface or interface energy.", "known_errors": ["The checks against measurements give mean differences, for r²SCAN+rVV10 unless another method is named. Our marks were set beforehand. A value's is in brackets, and changes between compositions or stresses have to be within 50% of their size, with 80% going the right way.", "The polar phase's lattice constants, against measured ones of HfO2 with Ce, Y or Zr and of ZrO2: 0.6% off on 16 values (mark 1%). This met our marks.", "The HSE06 gap, against a film of Hf0.5Zr0.5O2: 6% too high on 1 value (mark 10%). This met our marks.", "The tetragonal phase's energy over the monoclinic's at 0 K, against the heats of that change in hot HfO2 and ZrO2: 28% too high on 2 values (mark 30%); the change is 98% off. This missed our marks.", "Whether the dopants with which one lab found a high remanent polarisation (Y, La, Sr, Ba, Nd, Sm and Er) favour polar over monoclinic HfO2, at 6.25%, more than those with a low one (Al, Ga, In, Mg, Co and Ni): 42 of 42 pairs go the right way. This met our marks. The order within either group wasn't tested.", "Which way HfO2's phases move with more Y, Sr, Ba, Mg or Ce, against experiment: 5 of 6 go the right way. This met our marks. The wrong one is Mg's.", "Other dopants weren't checked, nor the effects of vacancies or strain.", "VASP's r²SCAN+rVV10 differs by 6% on 23 energies (of 36 meV per formula unit on average).", "In undoped crystals, on 33 energies (of 47 meV per formula unit on average), the differences from the RPA are 6% for r²SCAN+rVV10, 33% for r²SCAN, 13% for PBEsol, 35% for LDA and 50% for HSE06.", "A doped cell's stress-free phases are searched twice, the second time harder. So a lower form may remain.", "Another quasi-random arrangement of the dopants changed 84 energies between phases by 24% on average, and 28 meV per formula unit at most."], "doubts": ["Some of these results are doubtful; see the notes after them."], "energy_over_the_polar_phase_meV_per_formula_unit": {"monoclinic (P2₁/c)": {"r²SCAN+rVV10": -84.6, "PBEsol": -101.0, "LDA": -92.1, "HSE06": -113.4, "methods_agree_on_the_sign": "yes among these, but the polar phase isn't kept in r²SCAN"}, "antipolar orthorhombic (Pbca)": {"r²SCAN+rVV10": 2.3, "PBEsol": 1.0, "LDA": -7.4, "HSE06": 18.5, "methods_agree_on_the_sign": "no among these, but the polar phase isn't kept in r²SCAN"}, "best-oriented polar": {"r²SCAN+rVV10": -18.5, "PBEsol": -17.0, "LDA": -17.1, "HSE06": -19.7, "methods_agree_on_the_sign": "yes among these, but the polar phase isn't kept in r²SCAN"}}, "lowest_of_these": {"r²SCAN+rVV10": "monoclinic", "PBEsol": "monoclinic", "LDA": "monoclinic", "HSE06": "monoclinic"}, "changes": {"from": "ZrO2 with Ga on 6.25% of the cation sites and compensating vacancies on 1.56% of the O sites, as a (001) film at 0% biaxial strain", "the monoclinic (P2₁/c) phase's energy over that of the polar phase in the film's named orientation, in meV per formula unit": {"r²SCAN+rVV10": -64.6, "PBEsol": -63.6, "LDA": -67.2, "HSE06": -69.3, "methods_agree_on_the_sign": "yes among these, but the polar phase isn't kept in r²SCAN"}, "the antipolar orthorhombic (Pbca) phase's energy over that of the polar phase in the film's named orientation, in meV per formula unit": {"r²SCAN+rVV10": -2.9, "PBEsol": -4.2, "LDA": -10.4, "HSE06": 5.2, "methods_agree_on_the_sign": "no among these, but the polar phase isn't kept in r²SCAN"}, "the best-oriented polar phase's energy over that of the polar phase in the film's named orientation, in meV per formula unit": {"r²SCAN+rVV10": -18.5, "PBEsol": -17.0, "LDA": -17.1, "HSE06": -19.7, "methods_agree_on_the_sign": "yes among these, but the polar phase isn't kept in r²SCAN"}, "the polar phase's gap, in eV": {"r²SCAN+rVV10": -0.14, "PBEsol": -0.09, "LDA": -0.16, "HSE06": -0.14, "methods_agree_on_the_sign": "yes among these, but the polar phase isn't kept in r²SCAN"}, "the polar phase's last filled and first empty levels, in eV": {"HSE06": [-0.06, -0.21]}}, "phases": {"polar orthorhombic (Pca2₁)": {"search": "PET-MAD relaxed 17 starts, of which 17 kept this phase, and r²SCAN+rVV10 refined 1.", "r²SCAN+rVV10": {"a_b_c_A": [5.419, 5.202, 4.995], "angles_deg": [90.3, 89.9, 90.0], "volume_per_cation_site_A3": 35.21, "by_element": {"Ga": {"coordination": 4.4, "bond_A": 1.933, "bader_charge_e": 1.99}, "Zr": {"coordination": 6.2, "bond_A": 2.144, "bader_charge_e": 2.69}, "O": {"coordination": 3.1, "bond_A": 2.131, "bader_charge_e": -1.34}}, "mean_anion_shifts_from_fluorite_A": {"tetragonal_along_a": 0.403, "polar_along_c": 0.198, "antipolar_along_c": 0.225}, "mean_stress_in_the_plane_GPa": 9.9, "rms_shift_from_the_pure_phase_A": 0.19}, "PBEsol": {"a_b_c_A": [5.405, 5.192, 4.982], "angles_deg": [90.3, 89.9, 90.0]}, "LDA": {"a_b_c_A": [5.353, 5.157, 4.936], "angles_deg": [90.4, 89.9, 90.0]}, "gap_eV": {"r²SCAN+rVV10": 3.88, "PBEsol": 3.48, "LDA": 3.44, "HSE06": 5.0}, "lowest_sites_found": [{"what": "anion vacancy", "bonded_sites": ["Ga", "Zr", "Zr"], "nearest_dopant_A": 2.2}]}, "monoclinic (P2₁/c)": {"search": "PET-MAD relaxed 18 starts, of which 18 kept this phase, and r²SCAN+rVV10 refined 2.", "r²SCAN+rVV10": {"a_b_c_A": [5.419, 5.202, 5.105], "angles_deg": [90.3, 99.4, 90.0], "volume_per_cation_site_A3": 35.5, "by_element": {"Ga": {"coordination": 4.8, "bond_A": 1.971, "bader_charge_e": 1.99}, "Zr": {"coordination": 6.5, "bond_A": 2.138, "bader_charge_e": 2.68}, "O": {"coordination": 3.3, "bond_A": 2.131, "bader_charge_e": -1.34}}, "mean_stress_in_the_plane_GPa": 3.9}, "r²SCAN": {"a_b_c_A": [5.439, 5.214, 5.12], "angles_deg": [90.3, 99.5, 90.0]}, "PBEsol": {"a_b_c_A": [5.405, 5.192, 5.099], "angles_deg": [90.3, 99.7, 90.0]}, "LDA": {"a_b_c_A": [5.353, 5.157, 5.058], "angles_deg": [90.2, 99.7, 90.0]}, "gap_eV": {"r²SCAN+rVV10": 4.17, "r²SCAN": 4.21, "PBEsol": 3.6, "LDA": 3.57, "HSE06": 5.25}, "last_filled_and_first_empty_levels'_shifts_from_the_polar_phase_eV": {"HSE06": [0.0, 0.26]}, "lowest_sites_found": [{"what": "anion vacancy", "bonded_sites": ["Ga", "Zr", "Zr"], "nearest_dopant_A": 2.1}]}, "antipolar orthorhombic (Pbca)": {"search": "PET-MAD relaxed 17 starts, of which 17 kept this phase, and r²SCAN+rVV10 refined 1.", "r²SCAN+rVV10": {"a_b_c_A": [5.419, 5.202, 4.899], "angles_deg": [90.3, 90.5, 90.0], "volume_per_cation_site_A3": 34.52, "by_element": {"Ga": {"coordination": 4.7, "bond_A": 1.988, "bader_charge_e": 1.98}, "Zr": {"coordination": 6.7, "bond_A": 2.163, "bader_charge_e": 2.68}, "O": {"coordination": 3.3, "bond_A": 2.15, "bader_charge_e": -1.34}}, "mean_stress_in_the_plane_GPa": 10.4}, "r²SCAN": {"a_b_c_A": [5.439, 5.214, 4.913], "angles_deg": [90.3, 90.5, 90.0]}, "PBEsol": {"a_b_c_A": [5.405, 5.192, 4.889], "angles_deg": [90.3, 90.5, 90.0]}, "LDA": {"a_b_c_A": [5.353, 5.157, 4.85], "angles_deg": [90.3, 90.5, 90.0]}, "gap_eV": {"r²SCAN+rVV10": 4.0, "r²SCAN": 4.03, "PBEsol": 3.49, "LDA": 3.48, "HSE06": 5.12}, "last_filled_and_first_empty_levels'_shifts_from_the_polar_phase_eV": {"HSE06": [0.03, 0.15]}, "lowest_sites_found": [{"what": "anion vacancy", "bonded_sites": ["Ga", "Zr", "Zr"], "nearest_dopant_A": 2.2}]}, "tetragonal (P4₂/nmc)": {"search": "PET-MAD relaxed 1 start, of which 0 kept this phase, and r²SCAN+rVV10 refined 1.", "not_found": "In r²SCAN+rVV10 it distorted past our own limits for counting it as that phase. It ended 0.50 Å rms from the pure tetragonal phase, with 2 atoms over 0.7 Å from its sites, and 18% of the way to the antipolar phase. That end lies at -36.4 meV per formula unit from the polar phase."}, "best-oriented polar": {"search": "PET-MAD relaxed 18 starts, of which 18 kept this phase, and r²SCAN+rVV10 refined 2.", "r²SCAN+rVV10": {"a_b_c_A": [5.419, 5.202, 4.961], "angles_deg": [90.5, 90.1, 90.0], "volume_per_cation_site_A3": 34.96, "by_element": {"Ga": {"coordination": 4.9, "bond_A": 1.965, "bader_charge_e": 1.99}, "Zr": {"coordination": 6.3, "bond_A": 2.144, "bader_charge_e": 2.69}, "O": {"coordination": 3.2, "bond_A": 2.133, "bader_charge_e": -1.34}}, "mean_stress_in_the_plane_GPa": 8.0}, "r²SCAN": {"a_b_c_A": [5.439, 5.214, 4.978], "angles_deg": [90.4, 90.1, 90.0]}, "PBEsol": {"a_b_c_A": [5.405, 5.192, 4.949], "angles_deg": [90.5, 90.1, 90.0]}, "LDA": {"a_b_c_A": [5.353, 5.157, 4.905], "angles_deg": [90.6, 90.1, 90.0]}, "gap_eV": {"r²SCAN+rVV10": 3.95, "r²SCAN": 4.01, "PBEsol": 3.54, "LDA": 3.52, "HSE06": 5.08}, "last_filled_and_first_empty_levels'_shifts_from_the_polar_phase_eV": {"HSE06": [-0.03, 0.04]}}, "non-polar orthorhombic (Pbcn)": {"not_found": "It wasn't found without stress, so it wasn't tried as a film."}}, "r²SCAN+rVV10_structure_of_the_polar_phase": {"cell_A": [[10.838, 0.0, 0.0], [0.0, 10.404, 0.0], [0.018, -0.048, 9.991]], "fractional_positions": {"Ga": "0.9992 0.9973 0.0061; 0.2334 0.4942 0.2663", "Zr": "0.0118 0.0051 0.4999; 0.9887 0.2373 0.2423; 0.9833 0.2365 0.7571; 0.0245 0.5033 0.0062; 0.0111 0.5032 0.5012; 0.9931 0.7486 0.2501; 0.9840 0.7451 0.7499; 0.2357 0.0085 0.2456; 0.2375 0.0163 0.7404; 0.2673 0.2574 0.0172; 0.2640 0.2461 0.4957; 0.2342 0.5060 0.7460; 0.2751 0.7228 0.0174; 0.2568 0.7379 0.4919; 0.5069 0.0060 0.9983; 0.5125 0.0081 0.4969; 0.4913 0.2488 0.2507; 0.4815 0.2483 0.7504; 0.5238 0.5094 0.9949; 0.5126 0.5066 0.4972; 0.4914 0.7500 0.2559; 0.4770 0.7461 0.7458; 0.7367 0.0067 0.2437; 0.7293 0.0062 0.7491; 0.7612 0.2487 0.9991; 0.7667 0.2432 0.4981; 0.7414 0.5035 0.2503; 0.7372 0.5111 0.7433; 0.7686 0.7476 0.9971; 0.7622 0.7443 0.4959", "O": "0.1480 0.1438 0.1281; 0.1067 0.1354 0.3757; 0.1423 0.1445 0.6268; 0.0877 0.0892 0.8727; 0.0753 0.3927 0.1675; 0.1800 0.4061 0.4232; 0.0674 0.4029 0.6744; 0.1812 0.4013 0.9156; 0.1671 0.6126 0.1375; 0.0997 0.6431 0.3827; 0.1390 0.6375 0.6289; 0.1144 0.6538 0.8872; 0.0853 0.8906 0.1334; 0.1711 0.8970 0.4053; 0.0732 0.9014 0.6682; 0.3966 0.1202 0.1251; 0.3569 0.1089 0.3745; 0.3878 0.1103 0.6262; 0.3403 0.1200 0.8777; 0.3268 0.3591 0.1816; 0.4330 0.3403 0.4280; 0.3194 0.3479 0.6695; 0.4335 0.3476 0.9253; 0.4184 0.6326 0.1115; 0.3517 0.6062 0.3626; 0.3881 0.6143 0.6178; 0.3612 0.6056 0.8719; 0.3270 0.8529 0.1682; 0.4240 0.8443 0.4240; 0.3115 0.8475 0.6670; 0.4037 0.8575 0.9105; 0.6444 0.1387 0.1206; 0.6081 0.1366 0.3712; 0.6402 0.1387 0.6210; 0.5913 0.1337 0.8710; 0.5771 0.4032 0.1678; 0.6788 0.4022 0.4209; 0.5678 0.4080 0.6732; 0.6840 0.4082 0.9161; 0.6610 0.6318 0.1191; 0.6069 0.6349 0.3699; 0.6397 0.6391 0.6182; 0.6071 0.6460 0.8694; 0.5719 0.9040 0.1656; 0.6724 0.8998 0.4142; 0.5646 0.9039 0.6687; 0.6727 0.9040 0.9201; 0.8955 0.1033 0.1120; 0.8566 0.1112 0.3679; 0.8931 0.1124 0.6194; 0.8352 0.1308 0.8594; 0.8249 0.3432 0.1711; 0.9302 0.3453 0.4165; 0.8220 0.3489 0.6682; 0.9357 0.3443 0.9259; 0.9105 0.6172 0.1229; 0.8561 0.6138 0.3717; 0.8893 0.6138 0.6219; 0.8592 0.6156 0.8714; 0.8246 0.8467 0.1702; 0.9254 0.8516 0.4154; 0.8186 0.8482 0.6666; 0.9276 0.8569 0.9145"}}, "notes_on_the_results": {"doubts": ["The cell that is listed as the polar phase is strongly distorted, and lies 27% of the way to the tetragonal phase. The other energies count from it.", "In r²SCAN, the polar phase relaxed to a structure nearer to the monoclinic phase. It ended 0.14 Å rms from the pure monoclinic phase, with 0 atoms over 0.7 Å from its sites, and 18% of the way to the Pbcn phase."]}, "run_times": ["one phase's search with PET-MAD, and its r²SCAN+rVV10 relaxations in our DFT code, 5 runs (95 atoms): 489 to 1,131 s each on 4 vCPUs (AMD EPYC).", "one phase's search with PET-MAD, and its r²SCAN+rVV10 relaxations in our DFT code, 5 runs (95 atoms): 830 to 1,682 s each on 8 vCPUs (AMD EPYC).", "tighter r²SCAN+rVV10 relaxations of the phases in our DFT code, 5 runs (95 atoms): 51 to 77 s each on 8 vCPUs (AMD EPYC, AMD EPYC 9755, Intel Xeon 6975P-C).", "one phase's r²SCAN+rVV10 relaxations in our DFT code as a clamped film, with starts and steps from PET-MAD, 5 runs (95 atoms): 155 to 282 s each on 8 vCPUs (AMD EPYC, AMD EPYC 9755, Intel Xeon).", "r²SCAN+rVV10 single points in our DFT code, with a search for lower electronic states and Bader charges (95 atoms): 1,431 s on 8 vCPUs (AMD EPYC 9755).", "the phases, bands and saddle relaxed again in r²SCAN, in our DFT code, with steps from PET-MAD (95 atoms): 413 s on 8 vCPUs (AMD EPYC 9755).", "tighter r²SCAN relaxations of the phases in our DFT code (95 atoms): 138 s on 8 vCPUs (AMD EPYC 9755).", "r²SCAN single points in our DFT code, with a search for lower electronic states (95 atoms): 285 s on 8 vCPUs (AMD EPYC 9755).", "the phases, bands and saddle relaxed again in PBEsol, in our DFT code, with steps from PET-MAD (95 atoms): 465 s on 8 vCPUs (AMD EPYC 9755).", "tighter PBEsol relaxations of the phases in our DFT code (95 atoms): 212 s on 8 vCPUs (Intel Xeon 6975P-C).", "PBEsol single points in our DFT code, with a search for lower electronic states (95 atoms): 137 s on 8 vCPUs (AMD EPYC 9755).", "the phases, bands and saddle relaxed again in LDA, in our DFT code, with steps from PET-MAD (95 atoms): 856 s on 8 vCPUs (Intel Xeon Platinum 8488C).", "tighter LDA relaxations of the phases in our DFT code (95 atoms): 117 s on 8 vCPUs (AMD EPYC 9755).", "LDA single points in our DFT code, with a search for lower electronic states (95 atoms): 129 s on 8 vCPUs (AMD EPYC 9755).", "HSE06 single points in our DFT code, with a search for lower electronic states (95 atoms): 41 s on one H100."]}